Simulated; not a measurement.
{"formula": "ZnSiO3", "space_group": "C2/c", "property": "relaxed structure and formation energy", "method": {"name": "r²SCAN", "program": "dft", "known_error": "On oxides and halides in our tests, it missed measured formation enthalpies by 0.07 eV per atom and volumes by 1% on average. Its competing phases and elements may have used one too. Put on one zero, their energies agreed within 0.13 meV per atom in nine of ten, but about one magnetic run in fifty ended in another state."}, "notes": ["A learned potential took the relaxation's first steps, and DFT finished it. No distortion of lower symmetry was looked for, except any that an order of spins or orbitals brings, so the crystal may be unstable against one.", "The hull is built from a list of measured and predicted phases of these elements, in the same method. Most of those were relaxed by a learned potential and then loosely by DFT, which in a few left the potential's cell as it was.", "A label such as Zn1 counts that element's sites, in the structure's order.", "The measured crystal that matches it was made under high pressure, and may be only metastable at normal pressure.", "The formation energy is relative to hcp Zn, diamond Si and O₂ molecules.", "The gap in r²SCAN is typically 20 to 30% too narrow, by our tests."], "structure": {"cell": {"a": 9.8, "b": 9.204, "c": 5.294, "beta": 111.72}, "sites": [["Zn", "4e", 0, 0.109, 0.25], ["Zn", "4e", 0, 0.766, 0.25], ["Si", "8f", 0.1976, 0.4154, 0.2334], ["O", "8f", 0.1207, 0.2606, 0.1253], ["O", "8f", 0.1231, 0.0865, 0.644], ["O", "8f", 0.1448, 0.4735, 0.4737]], "relaxed_in": "r²SCAN", "before_relaxation": {"source": "a measured one from the Crystallography Open Database", "space_group": "C2/c", "cell": {"a": 9.787, "b": 9.161, "c": 5.296, "beta": 111.42}, "sites": [["Zn", "4e", 0, 0.1081, 0.25], ["Zn", "4e", 0, 0.7639, 0.25], ["Si", "8f", 0.1984, 0.4151, 0.2332], ["O", "8f", 0.1213, 0.2607, 0.1281], ["O", "8f", 0.1241, 0.0868, 0.6473], ["O", "8f", 0.1467, 0.4762, 0.4727]]}}, "values": {"formation_energy_eV_per_atom": -2.463, "energy_above_hull_meV_per_atom": 28, "cohesive_energy_eV_per_atom": 5.4, "band_gap_eV": 4.21, "gap_is_direct": false, "least_direct_gap_eV": 4.34, "density_g_per_cm3": 4.24, "volume_Å3_per_atom": 11.09, "magnetic_order": "none", "dimensions_of_bonding": 3, "is_polar": false, "nearest_neighbours_Å": {"Si–O": 1.61, "Zn–O": 1.91}, "neighbours": {"Zn1": "6 O (2 at 2.00, 2 at 2.09 and 2 at 2.35 Å) [ZnO₆ octahedron, uneven bonds, angles 80 to 102°]", "Zn2": "4 O (2 at 1.91 and 2 at 2.03 Å) [ZnO₄, with angles of 90, 96, 100 and 165°]", "Si": "4 O (1 at 1.61, 2 at 1.63 and 1 at 1.64 Å) [SiO₄ tetrahedron, angles 107 to 115°]", "O1": "1 Si at 1.61 Å and 2 Zn at 1.91 and 2.09 Å", "O2": "1 Si at 1.63 Å and 3 Zn (1 at 2.00, 1 at 2.03 and 1 at 2.35 Å)", "O3": "2 Si at 1.63 and 1.64 Å (140° apart)"}, "shortest_distances_of_other_pairs_Å": {"Zn–Zn": 2.89, "Zn–Si": 3.07, "Si–Si": 3.07}, "lowest_mixture_of_other_formulas": [{"formula": "Zn2SiO4", "space_group": "R-3", "share_of_atoms": 0.7, "formation_energy_eV_per_atom": -2.263, "structure_is_from": "the Materials Project"}, {"formula": "SiO2", "space_group": "P3_221", "share_of_atoms": 0.3, "formation_energy_eV_per_atom": -3.021, "structure_is_from": "the Materials Project"}], "energy_above_that_mixture_meV_per_atom": 28}, "measured": ["Measured at an unlisted temperature: a = 9.787 Å, b = 9.161 Å, c = 5.296 Å and β = 111.42° (Morimoto et al., Acta Crystallographica B 31, 1041, 1975; COD 2106565). That crystal was made under high pressure. The relaxed volume is 0.4% larger. In the measured cell, the relaxed fractional coordinates put every atom within 0.04 Å of its measured place.", "Measured on ZnSiO3 (amorphous): density 3.86 g/cm³ (glass).", "Measured on ZnSiO3 (ilmenite, R-3): density 5.253 g/cm³ (X-ray density, powder X-ray diffraction).", "Measured: formation enthalpy -1262 kJ/mol, or -2.616 eV/atom (monoclinic, 298 K).", "Measured: formation enthalpy -1262 kJ/mol (monoclinic, 298 K).", "Measured: volume 11.05 Å³/atom (diffraction)."], "notes_on_the_results": {"notes": ["Through its 6 O, Zn1 shares edges with 5 Zn, and corners with 6 Si. Through its 4 O, Zn2 shares edges with 3 Zn, and corners with 4 Si. Through its 4 O, Si shares corners with 5 Zn and 2 Si (Si–O–Si 140°).", "Another structure of this formula, a measured one (COD 2106566) in space group Pbca, lies 1 meV per atom above the crystal, which counts as a tie, and has nearly the same volume.", "The relaxed crystal is itself among the listed phases, one from the Materials Project, and the Materials Project or the COD lists a sample in its space group.", "No moments survive from a start with parallel spins.", "The band gap is indirect, from the zone-boundary point k = (0, 1, 0) to Γ. The least direct gap lies at Γ. Here k is in the reciprocal axes of the conventional cell."]}, "run_times": {"relaxation_and_ground_state": ["r²SCAN single point, 2 runs (20 atoms): 11 s (45 k-points, spin-polarised) and 19 s (175 k-points) on 4 vCPUs.", "r²SCAN relaxation (20 atoms, 45 k-points, 6 steps): 10 s on 4 vCPUs (AMD EPYC 9R45).", "r²SCAN single point with band energies (20 atoms, 45 k-points, bands at 106 k-points): 3 s on one H100 GPU.", "r²SCAN single point with band energies (20 atoms, 45 k-points, bands at 10 k-points): 7 s on 4 vCPUs (Intel Xeon 6975P-C).", "Together these used 3.1 vCPU-minutes and 3 s of an H100."]}}